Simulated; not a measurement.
{"formula": "EuHP4O12", "space_group": "P-1", "property": "band gap", "method": {"name": "HSE06, without phonons or spin–orbit coupling", "program": "dft", "known_error": "We have no test on trivalent europium, whose empty 4f level may set the gap, and in our tests on three chalcogenides of divalent europium, whose gaps start from 4f levels, HSE06 was 1 to 1.5 eV narrower than the measured gap."}, "notes": ["The least direct gap is taken within one spin.", "HSE06 with spin–orbit coupling isn't set up here for magnets.", "Spin–orbit coupling, which is left out, splits a partly filled f shell, and may change this gap markedly.", "Coordinates of k are in the reciprocal axes of the conventional cell.", "The remaining notes are on the crystal's structure and ground state.", "r²SCAN puts Eu's filled 4f levels too high, which narrows the gap of a compound of divalent Eu or closes it, and its volume can be 5% too small. It also binds trivalent Eu too weakly, by about 0.6 eV for each Eu atom beyond its usual error, in our test against measurement.", "r²SCAN can choose the wrong magnetic order, or give one to a crystal that really has none."], "caution": "The crystal's structure or ground state is in some doubt; see the notes after the results.", "values": {"band_gap_eV": 3.83, "gap_type": "indirect, but nearly direct", "valence_top_at": "zone-boundary point k = (0.5, −0.5, 0)", "conduction_bottom_at": "zone-boundary point k = (0.5, 0, 0)", "least_direct_gap_eV": 3.84, "least_direct_gap_at": "zone-boundary point k = (0.5, 0, −0.5)", "band_gap_with_spin_orbit_eV": null}, "structure": {"cell": {"a": 7.187, "b": 8.881, "c": 8.571, "alpha": 99.23, "beta": 106.48, "gamma": 112.24}, "sites": [["Eu", "2i", 0.095, 0.2599, 0.2652], ["H", "2i", 0.4903, 0.75, 0.86], ["P", "2i", 0.0702, 0.6568, 0.3792], ["P", "2i", 0.2097, 0.8935, 0.187], ["P", "2i", 0.3859, 0.4184, 0.7131], ["P", "2i", 0.424, 0.1511, 0.8703], ["O", "2i", 0.0567, 0.7609, 0.0209], ["O", "2i", 0.096, 0.6965, 0.5617], ["O", "2i", 0.1644, 0.5497, 0.3135], ["O", "2i", 0.1621, 0.8373, 0.3437], ["O", "2i", 0.1817, 0.4288, 0.7436], ["O", "2i", 0.1932, 0.0262, 0.8012], ["O", "2i", 0.2346, 0.0699, 0.2108], ["O", "2i", 0.3194, 0.3033, 0.5403], ["O", "2i", 0.4413, 0.4025, 0.2319], ["O", "2i", 0.4462, 0.8125, 0.9383], ["O", "2i", 0.4495, 0.9056, 0.228], ["O", "2i", 0.4615, 0.3344, 0.8558]], "relaxed_in": "r²SCAN", "starting_structure": "a measured one from the Crystallography Open Database"}, "ground_state": {"method": "r²SCAN", "program": "dft", "energy_above_hull_meV_per_atom": 0, "band_gap_eV": 0.81, "magnetic_order": "ferromagnetic", "kind_of_order_is_decided_in_this_method": false}, "notes_on_the_results": {"notes": ["Both edges belong to the majority spin.", "The remaining notes are on the crystal's structure and ground state.", "Its Eu has a moment of about 6 μB, which marks it as trivalent, or nearly so. The real trivalent ion has no moment in its ground state, since its orbital moment, which is left out here, cancels its spin. r²SCAN also puts its one empty majority-spin 4f level at or just above the Fermi level, which closes any real gap or makes it far too narrow.", "The magnetic order is undecided, since the lowest states are too close to rank with confidence."]}, "run_times": {"this_property": ["HSE06 single point with band energies (36 atoms, 3×3×3 k-mesh, bands at 9 k-points, spin-polarised): 2.1 min on 32 vCPUs (AMD EPYC)."]}}